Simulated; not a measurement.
{"formula": "V6SiC3", "space_group": "P2_1/m", "property": "electric field gradients and quadrupole couplings", "method": {"name": "r²SCAN", "program": "dft", "known_error": "In our tests on 74 crystals, 83 quadrupole couplings of various elements lay typically 10% from the measured ones, and within 25% four times in five, though small ones can be far off."}, "notes": ["The gradients are for atoms at rest. Vzz is the tensor's principal value of largest size. A coupling is the size of eQVzz/h, for the isotope's tabulated quadrupole moment Q (Stone, IAEA, INDC(NDS)-0833, 2021). A site's number counts its element's sites in the structure's order."], "caution": "Some of these results are doubtful; see the notes after them.", "structure": {"cell": {"a": 8.692, "b": 2.986, "c": 8.789, "beta": 108.61}, "sites": [["V", "2e", 0.012, 0.25, 0.3831], ["V", "2e", 0.1171, 0.25, 0.9517], ["V", "2e", 0.3478, 0.25, 0.533], ["V", "2e", 0.5802, 0.25, 0.9209], ["V", "2e", 0.7053, 0.25, 0.2477], ["V", "2e", 0.8049, 0.25, 0.7442], ["Si", "2e", 0.4335, 0.25, 0.2997], ["C", "2e", 0.039, 0.25, 0.152], ["C", "2e", 0.3421, 0.25, 0.9162], ["C", "2e", 0.8335, 0.25, 0.5075]], "relaxed_in": "r²SCAN", "starting_structure": "a calculated one from the Alexandria database"}, "values": {"sites": {"V1": {"Vzz_1e21_V_per_m2": -4.0, "asymmetry": 0.06, "Vzz_axis": "towards a neighbouring C", "isotope": "51V", "quadrupole_coupling_size_MHz": 5.02, "highest_NQR_line_MHz": 1.08}, "V2": {"Vzz_1e21_V_per_m2": 3.6, "asymmetry": 0.9, "Vzz_axis": "at 70° to its shortest bond (to C)", "isotope": "51V", "quadrupole_coupling_size_MHz": 4.52, "highest_NQR_line_MHz": 0.885}, "V3": {"Vzz_1e21_V_per_m2": -2.69, "asymmetry": 0.69, "Vzz_axis": "at 85° to its shortest bond (to C)", "isotope": "51V", "quadrupole_coupling_size_MHz": 3.38, "highest_NQR_line_MHz": 0.688}, "V4": {"Vzz_1e21_V_per_m2": 1.35, "asymmetry": 1.0, "isotope": "51V", "quadrupole_coupling_size_MHz": 1.7, "highest_NQR_line_MHz": 0.325}, "V5": {"Vzz_1e21_V_per_m2": -3.96, "asymmetry": 0.83, "Vzz_axis": "towards a neighbouring C", "isotope": "51V", "quadrupole_coupling_size_MHz": 4.98, "highest_NQR_line_MHz": 0.989}, "V6": {"Vzz_1e21_V_per_m2": 0.51, "asymmetry": 0.6, "Vzz_axis": "at 58° to its shortest bond (to C)", "isotope": "51V", "quadrupole_coupling_size_MHz": 0.645, "highest_NQR_line_MHz": 0.133}, "Si": {"Vzz_1e21_V_per_m2": 3.24, "asymmetry": 0.54}, "C1": {"Vzz_1e21_V_per_m2": 0.71, "asymmetry": 0.02}, "C2": {"Vzz_1e21_V_per_m2": 0.28, "asymmetry": 0.94}, "C3": {"Vzz_1e21_V_per_m2": 0.27, "asymmetry": 0.6}}}, "ground_state": {"method": "r²SCAN", "program": "dft", "energy_above_hull_meV_per_atom": 91, "magnetic_order": "none"}, "notes_on_the_results": {"notes": ["By Löwdin's projections, V1's d orbitals hold 3.89 electrons, and dxy + dx²−y² − (dxz + dyz)/2 − dz² is −0.10, with z along the axis of Vzz; V2's d orbitals hold 3.84 electrons, and dxy + dx²−y² − (dxz + dyz)/2 − dz² is +0.09, with z along the axis of Vzz; V5's d orbitals hold 3.91 electrons, and dxy + dx²−y² − (dxz + dyz)/2 − dz² is +0.03, with z along the axis of Vzz. These counts move charge from anions to cations, so they compare only between sites with like neighbours, and to about 0.03 electron. A positive imbalance makes Vzz more positive, but uneven p orbitals, which aren't counted, often outweigh it.", "At Si, C1, C2 and C3, a coarser mesh of k-points may change the gradient by up to a quarter, or by 0.04 × 10²¹ V/m² where it is small.", "Where the asymmetry is near 1, Vzz's sign and axis say little."]}, "run_times": {"this_property": ["r²SCAN single point with electric field gradients, 2 runs (20 atoms): 25 s (416 k-points) and 41 s (880 k-points) on 16 vCPUs (AMD EPYC).", "r²SCAN single point (20 atoms, 416 k-points): 35 s on 16 vCPUs (AMD EPYC).", "Together these used 27 vCPU-minutes."]}}